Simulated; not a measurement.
{"what": "The passage of one Li atom through graphene with a single C vacancy whose 3 rim atoms are replaced by N.", "series": ["Metals through graphene with a single C vacancy whose 3 rim atoms are replaced by N (the metal changes)", "Li through openings in graphene (the opening changes)"], "method": "Plane-wave PAW DFT in our DFT code, with a smooth cutoff about 510 eV, Gaussian smearing of 0.05 eV, a dipole correction and a search for lower electronic states at each minimum and top. Structures, and every value that names no other method, are from r²SCAN+rVV10 on a shifted 2×2 k-mesh, at its own lattice constant. The values of HSE06+rVV10, rev-vdW-DF2, RPBE are single points at those structures, and not their own minima or saddles. HSE06's rVV10 has our DFT code's own fitted damping. RPBE has no dispersion. Each value under energies includes the change that r²SCAN+rVV10 gave on a shifted 4×4 k-mesh. The periodic cell is neutral, with one guest, and the sheet free-standing, with no substrate, metal film or field. Energies are static, with no zero-point or thermal terms, and with collinear spin and no spin–orbit coupling.", "search": "The learned potential PET-MAD-S 1.6 proposed the structures: it dropped the atom on up to ten spots of each face (or of one, where they're alike) and put it at 16 random places in the sheet, all within 2.3 Å of the defect's middle, and relaxed 3 ways through, of which 1 had its minima relaxed in DFT. The minima and tops given here were then relaxed in r²SCAN+rVV10, with every atom free and the cell fixed, the tops by a climbing elastic band. The atom was also dropped into the widest channel in r²SCAN+rVV10 itself. The path is the lowest over all those hops, which may be joined through copies by symmetry. Hops that looked far lower than the highest weren't climbed. No path was tried on which the atom stays behind in place of one of the sheet's, so a lower route may exist.", "lab_check": "The barriers are unchecked, as we found no measured one for a metal's passage through a known opening. Against related measurements, mostly on supported sheets or bulk crystals, r²SCAN+rVV10 missed two of our marks. Taking a top under the free atom's energy plus 0.3 eV as passable, it gave 4 of 5 reported outcomes (3 of them inferred with DFT's help), but not the only one that was blocked, Au at bilayer silica. For K on graphene it gave a binding 46% (0.46 eV) stronger, and a height just over 7% lower, than those on graphite, against marks of 25% and 7%. It met our marks on 6 bond lengths in graphene's holes (1.2% off on average; 4 are EXAFS fits of N-doped carbon powders) and on adatoms' sites and magnetism (5 of 6 right, but not Co's site).", "known_errors": "The search can miss a lower path or minimum. A second one, with other random starts and twice the effort, moved 5 of 58 random cases' barriers by over 0.1 eV: one down by 0.4 eV (53%), and four up by 8 to 14%. Another learned potential led DFT to a barrier over 0.1 eV lower in 2 of 27 (by 4 to 5%), and to such a deeper minimum in 1 of 28 (by 7% of its binding). Cells about twice as large moved 10 barriers by 0.05 eV on average (1.5% of their mean, but 45% of the smallest), and their binding energies by up to 7%, though the cases that depend most on the k-mesh weren't among them. In 4 cases VASP, on the same structures, differed by up to 0.02 eV in the barrier (at most 8%) and up to 0.13 eV in the binding energy (29% of that one).", "definitions": "A minimum counts if the guest has pulled none of the sheet's atoms from its place and lies within 3.1 Å of the defect's axis, or else only where no other was found. A landing is the lowest such one that an atom dropped from that side relaxed into, which can lie within the sheet, or at which the proposed paths stopped at over 0.5 Å from the middle on that side, if the way from there has the same top. A barrier is the path's top over that landing, so it leaves out the energy to get away again afterwards. The binding energy is the free atom's and the empty sheet's, less that of the deepest minimum that counts, which needn't lie on the path. A height is over the sheet's middle plane, as that lies about the atom. The solid metal is bcc Li.", "empty_sheet": {"cell": "N3C68", "unstrained_lattice_constant_A": 2.455, "faces_are_alike": true, "widest_straight_channel_radius_to_the_nuclei_A": 1.5, "buckling_A": 0.37, "cell_moment_muB": {"r²SCAN+rVV10": 1.0, "HSE06+rVV10": 1.0, "rev-vdW-DF2": 0.68, "RPBE": 0.87}, "work_function_of_the_upper_face_eV": 4.62, "about": "This is the lowest form that was found from starts near the plain cut. One whose atoms have hopped to other sites could be lower.", "largest_move_as_the_opening_relaxed_A": 0.21}, "free_atom_moment_muB": {"r²SCAN+rVV10": 1.0, "HSE06+rVV10": 1.0, "rev-vdW-DF2": 1.0, "RPBE": 1.0}, "outcome": "In r²SCAN+rVV10 the opening holds the atom 3.5 eV more tightly than the perfect sheet does, so getting away costs more than passing.", "energies": {"barrier_from_above_eV": {"r²SCAN+rVV10": 1.07, "HSE06+rVV10": 0.94, "rev-vdW-DF2": 1.16, "RPBE": 1.31}, "binding_energy_eV": {"r²SCAN+rVV10": 4.84, "HSE06+rVV10": 4.9, "rev-vdW-DF2": 4.73, "RPBE": 4.39}, "top_over_the_free_atom_eV": {"r²SCAN+rVV10": -3.76, "HSE06+rVV10": -3.96, "rev-vdW-DF2": -3.57, "RPBE": -3.08}, "deepest_minimum_over_the_solid_metal_eV": {"r²SCAN+rVV10": -3.21}, "top_over_the_solid_metal_eV": {"r²SCAN+rVV10": -2.14}, "deepest_minimum_over_an_adatom_on_the_perfect_sheet_eV": {"r²SCAN+rVV10": -3.45, "HSE06+rVV10": -3.58, "rev-vdW-DF2": -3.42, "RPBE": -3.35}, "top_over_an_adatom_on_the_perfect_sheet_eV": {"r²SCAN+rVV10": -2.38, "HSE06+rVV10": -2.64, "rev-vdW-DF2": -2.26, "RPBE": -2.05}}, "agreement": {"barrier_from_above": "The 4 functionals span 0.37 eV (35% of r²SCAN+rVV10's value), and agree on the sign.", "binding_energy": "The 4 functionals span 0.51 eV (11% of r²SCAN+rVV10's value), and agree on the sign.", "top_over_the_free_atom": "The 4 functionals span 0.88 eV (23% of r²SCAN+rVV10's value), and agree on the sign."}, "rates": {"about": "log₁₀ of the passages a second of an atom at the upper landing, by Arrhenius's law with an assumed, and not calculated, attempt frequency of 10¹³ per second. It leaves out getting away on the far side, and the atom's leaving by easier ways.", "at_100_C": {"r²SCAN+rVV10": -1.5, "HSE06+rVV10": 0.3, "rev-vdW-DF2": -2.7, "RPBE": -4.7, "spread_in_decades": 5.0}, "at_400_C": {"r²SCAN+rVV10": 5.0, "HSE06+rVV10": 6.0, "rev-vdW-DF2": 4.3, "RPBE": 3.2, "spread_in_decades": 2.8}}, "landing_from_above": {"height_A": 1.12, "nearest_neighbours_A": {"N": [1.82, 1.83, 1.83]}, "guest_hirshfeld_moment_muB": 0.0, "guest_bader_charge_e": 0.88, "largest_move_of_a_sheet_atom_A": 0.52, "cell_moment_muB": {"r²SCAN+rVV10": 0.0, "HSE06+rVV10": 0.0, "rev-vdW-DF2": 0.0, "RPBE": 0.0}, "work_function_of_the_upper_face_eV": 3.96}, "top_of_the_path": {"height_A": -0.0, "nearest_neighbours_A": {"N": [1.62, 1.62, 1.62]}, "guest_hirshfeld_moment_muB": 0.0, "guest_bader_charge_e": 0.83, "largest_move_of_a_sheet_atom_A": 0.31, "cell_moment_muB": {"r²SCAN+rVV10": 0.0, "HSE06+rVV10": 0.0, "rev-vdW-DF2": 0.0, "RPBE": 0.0}, "work_function_of_the_upper_face_eV": 4.24, "energy_of_bending_the_sheet_alone_eV": 0.58}, "path": {"about": "From above to below, in r²SCAN+rVV10, without the finer mesh. Energies count from the landing from above, and the images' include the smearing's entropy.", "steps": [{"minimum_eV": 0.0, "height_A": 1.12, "nearest_neighbours_A": {"N": [1.82, 1.83, 1.83]}}, {"hop": "climbed", "top_eV": 1.07, "images_height_A": [1.12, 1.02, -0.0, -0.98, -1.12], "images_eV": [0.0, 0.09, 1.07, 0.12, 0.0], "images_cell_moment_muB": [0, 0, 0, 0, 0]}, {"minimum_eV": 0.0, "height_A": -1.12, "nearest_neighbours_A": {"N": [1.82, 1.83, 1.83]}}], "crosses_this_far_from_the_axis_A": 0.0}, "structures": {"about": "Cartesian positions in Å, from r²SCAN+rVV10, of the guest and of 24 of the sheet's atoms about its way.", "cell": [[14.728, 0.0, 0.0], [-7.364, 12.755, 0.0], [0.0, 0.0, 14.0]], "empty": ["N 1.30 -0.75 -0.04", "C -1.17 2.14 -0.05", "N -0.01 1.50 -0.17", "C -1.22 3.56 -0.01", "C 1.27 -2.08 0.02", "C 2.47 -2.84 0.02", "C 2.44 -0.06 -0.05", "C 3.70 -0.72 -0.03", "C 1.16 2.13 -0.10", "C 2.41 1.39 -0.09", "C 0.00 4.27 -0.02", "C 1.22 3.56 -0.03", "C 3.70 -2.13 0.00", "C 3.64 2.10 -0.06", "C -3.69 -0.72 0.01", "C -3.69 -2.13 0.02", "C -2.47 -2.83 0.03", "C -2.44 -0.05 0.07", "N -1.30 -0.74 0.20", "C -3.65 2.10 0.01", "C -2.41 1.39 0.01", "C 0.00 -4.20 0.05", "C -1.26 -2.08 0.10", "C 0.00 -2.78 0.07"], "landing_from_above": ["Li 0.01 0.01 1.33", "N 1.34 -0.77 0.35", "C -1.18 2.16 0.18", "N 0.00 1.54 0.35", "C -1.23 3.56 0.00", "C 1.27 -2.10 0.19", "C 2.47 -2.84 0.00", "C 2.46 -0.05 0.17", "C 3.70 -0.72 0.00", "C 1.18 2.16 0.17", "C 2.42 1.40 0.17", "C 0.00 4.27 -0.05", "C 1.23 3.56 0.00", "C 3.69 -2.13 -0.05", "C 3.65 2.11 0.06", "C -3.70 -0.72 0.03", "C -3.70 -2.13 -0.01", "C -2.47 -2.84 0.04", "C -2.46 -0.05 0.20", "N -1.34 -0.77 0.37", "C -3.65 2.11 0.08", "C -2.42 1.40 0.19", "C 0.00 -4.22 0.09", "C -1.27 -2.10 0.20", "C 0.00 -2.79 0.20"], "top_of_the_path": ["Li 0.00 0.00 -0.01", "N 1.40 -0.81 0.03", "C -1.20 2.19 0.00", "N 0.00 1.62 0.03", "C -1.24 3.59 0.00", "C 1.29 -2.13 0.00", "C 2.49 -2.87 0.00", "C 2.49 -0.05 0.03", "C 3.73 -0.72 0.02", "C 1.20 2.19 0.03", "C 2.42 1.40 0.04", "C 0.00 4.28 0.01", "C 1.24 3.59 0.02", "C 3.71 -2.14 0.01", "C 3.66 2.11 0.03", "C -3.73 -0.72 -0.03", "C -3.71 -2.14 -0.02", "C -2.49 -2.87 -0.03", "C -2.49 -0.05 -0.05", "N -1.40 -0.81 -0.09", "C -3.66 2.11 -0.02", "C -2.42 1.40 -0.03", "C 0.00 -4.22 -0.02", "C -1.29 -2.13 -0.05", "C 0.00 -2.80 -0.03"]}, "run_times": ["relaxation with r²SCAN+rVV10 in our DFT code (2 atoms): 4 s on 8 vCPUs (AMD EPYC).", "starting structures, relaxed by the learned potential PET-MAD-S 1.6 (71 atoms): 63 s on 4 vCPUs (AMD EPYC).", "r²SCAN+rVV10 relaxations in our DFT code, with searches for lower electronic states, 7 runs (71 to 72 atoms): 146 to 316 s each on 16 vCPUs (AMD EPYC).", "a search for resting places and paths, by the learned potential PET-MAD-S 1.6 (72 atoms): 289 s on 8 vCPUs (AMD EPYC).", "r²SCAN+rVV10 climbing elastic band in our DFT code, with a search for lower electronic states at its top (72 atoms): 441 s on 16 vCPUs (Intel Xeon).", "single points in our DFT code, with searches for lower electronic states, by r²SCAN+rVV10, rev-vdW-DF2, RPBE, 4 runs (1 to 72 atoms): 37 to 756 s each on 16 vCPUs (AMD EPYC, Intel Xeon).", "HSE06+rVV10 single point in our DFT code, started from r²SCAN+rVV10's, with searches for lower electronic states, 3 runs (71 to 72 atoms): 38 to 43 s each on one H200.", "single points in our DFT code, with searches for lower electronic states, by r²SCAN+rVV10 (71 atoms): 110 s on 16 vCPUs (AMD EPYC).", "HSE06+rVV10 single point in our DFT code, started from r²SCAN+rVV10's, with searches for lower electronic states (1 atoms): 12 s on one H100.", "r²SCAN+rVV10 relaxation of the solid metal in our DFT code (1 atoms): 8 s on 8 vCPUs (AMD EPYC)."]}